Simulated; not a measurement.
{"formula": "MgSe", "space_group": "Fm-3m", "property": "point defect", "of": {"defect": "Cu on Mg's site"}, "method": {"name": "HSE06 supercell at one k-point, with the atoms held where r²SCAN left them after a search in PBEsol, and corrected for its size", "program": "VASP 6.6.1, with our DFT code for the band gap and the permittivities, and pydefect 0.10.1 for the correction", "known_error": "Only two deep acceptors' levels were checked, which were 0.06 and 0.13 eV deeper than measured; it binds localised holes less deeply than our study in r²SCAN, by up to 2 eV in the widest gaps."}, "notes": ["Where Cu has a partly filled d or f shell, its levels are less sure, since its structures and spins are r²SCAN's, and a hybrid too can misplace such a shell.", "Only the nearest neighbours are listed, so longer bonds may be left out.", "The remaining notes are on the crystal's structure and ground state.", "A real form can lie above another if it is made at high pressure or temperature. DFT can also misrank two forms, as r²SCAN puts rutile above anatase, and hcp Co above bcc.", "The gap in r²SCAN is typically 20 to 30% too narrow, by our tests."], "caution": "Some of these results are doubtful; see the notes after them.", "structure": {"cell": {"a": 5.473}, "sites": [["Mg", "4a", 0, 0, 0], ["Se", "4b", 0.5, 0.5, 0.5]], "relaxed_in": "r²SCAN", "starting_structure": "a measured one from the Crystallography Open Database"}, "values": {"host_band_gap_eV": 2.66, "stable_charges": [0, -1], "further_charges_may_be_stable": true, "transition_levels": [{"charges": "0/-1", "above_valence_band_eV": 0.94, "below_conduction_band_eV": 1.72}]}, "ground_state": {"method": "r²SCAN", "program": "our DFT code", "energy_above_hull_meV_per_atom": 11, "magnetic_order": "none"}, "notes_on_the_results": {"notes": ["Charges from +1 to −3 were calculated, in a supercell of 54 atoms whose images lie 11.6 Å apart. There, at one mean-value k-point, away from Γ, VASP relaxed 13 defect structures with PBEsol, and then, with r²SCAN, the best at each charge that the defect held. A relaxation stops, often at its first step in the second functional, once it is predicted to gain under 4 meV more in the first or 8 meV in the second, and that gain is counted. One that runs out of steps may have up to 50 meV left. The size correction (after Kumagai and Oba) uses a static permittivity of 17.2.", "VASP then ran HSE06 on three of the defect's structures and on the perfect cell, with the atoms held. Those are the states that were stable in r²SCAN or might become so, and the hybrid hasn't tested any other charge. The valence-band top is the perfect cell's highest level, moved by r²SCAN's step from its k-point to the true top, and the gap of 2.7 eV is HSE06's by our DFT code.", "As the Fermi level rises through the gap, the defect's charge goes from 0 to −1. (0/−1) lies 0.94 eV above the valence-band top and 1.72 eV below the conduction-band bottom. No positive state was found to be stable in the gap (but no starting structure put a second hole into the first one's distortion).", "Counting from the valence-band top, the study from r²SCAN's energies, in the same gap, has (0/−1) at 1.60 eV. That study's energy at a charge of 0 isn't plain r²SCAN's, whose self-interaction tends to spread a carrier. The trapped hole's energy is taken from its orbital, as calculated in the same structure without that carrier.", "At a charge of −1, it has 6 Se at 2.72 to 2.80 Å, where Mg had 6 Se at 2.74 Å. At a charge of 0, with one unpaired electron and 52% of the atoms' spin on one Cu, it has 6 Se at 2.59 to 2.89 Å, where Mg had 6 Se at 2.74 Å.", "With self-interaction taken out, the study in r²SCAN traps a hole 1.60 eV from the valence-band top, at a charge of 0. Methods can differ by half an eV or more on such a carrier, even on one structure.", "HSE06 often makes so wide a gap too narrow, by a few tenths of an eV or, in the widest, by over 2 eV, so levels may lie further from one edge or both than is given, and one just inside the true gap may be missed.", "The remaining notes are on the crystal's structure and ground state.", "The crystal lies 11 meV per atom above another structure of this formula, one from the Materials Project in space group P6_3mc."]}, "run_times": {"this_property": ["Our DFT code, r²SCAN single point (2 atoms, 6×6×6 k-mesh): 4 s on 4 vCPUs (AMD EPYC).", "Our DFT code, HSE06 single point with band energies (2 atoms, 6×6×6 k-mesh, bands at 1 k-point): 6 s on 16 vCPUs (AMD EPYC).", "Our DFT code, r²SCAN single point with band energies (2 atoms, 432 k-points, bands at 4 k-points): 6 s on 4 vCPUs (AMD EPYC).", "Our DFT code, r²SCAN DFPT Γ-point phonons, permittivity and Born charges with their ground state (2 atoms, 6×6×6 k-mesh, further k-points of its own for the field's response): 9 s on 4 vCPUs (Intel Xeon).", "pydefect, finite-size charge corrections, 19 runs: 2 to 4 s each on 4 vCPUs, summing to 55 s.", "Its runs, timed or not, include those on the perfect crystal, and the semilocal search for the defect's structures."]}}